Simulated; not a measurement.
{"what": "Modifying a surface, as before an etch: added N, on bare Cu(110)", "coverage": "4 N atoms in the cell, which is 5.6 per nm², or 1/2 for each (1×1) cell of the unreconstructed face", "series": "The coverage changes, through 1, 2, 4, 6, 8 and 12 in the cell.", "method": "Plane-wave PAW DFT in our DFT code, with a smooth cutoff centred on 570 eV, a Γ-centred 3×5 mesh, a dipole correction, and Gaussian smearing of 0.2 eV, extrapolated to zero. Slabs and gases were relaxed in r²SCAN+rVV10. RPBE and rev-vdW-DF2 are single points on the r²SCAN+rVV10 structures and lattice, and of those only rev-vdW-DF2 has dispersion. The cell keeps the untreated lattice, so a modified layer can be strained. Energies have no zero-point, thermal or spin–orbit terms, and none is a barrier. Each slab's energy had a search for lower electronic states, spin-polarised ones included. Each gas is the lowest of a few shapes, in each functional's own lowest spin, which needn't be the measured ground state.", "starting_surface": "Cu₆₄, over 71.7 Å². The slab was cut from the bulk crystal, with 8 atomic layers. The lowest 3 are held at the bulk's places.", "search": "Basin hopping with short anneals, on the learned potentials PET-MAD-XS and PET-MAD-S (1.6), which have no spin, tried 5,480 structures, with the added atoms on the surface, in its bonds and beneath it. From the lowest, 200 more were tried on another learned potential. The lowest structures at a lower coverage (repeated at other sites) and with other added elements were also tried here, first on a learned potential. The surface's own atoms could move, but none was added or lost. A structure didn't count if a molecule had come off, if two like added atoms had bonded, if one lay among the held atoms, or if it stood over 6 Å above the starting top. DFT calculated 20 of them and relaxed 7, with PET-MAD-S choosing the optimiser's steps. DFT ranked them without spin, apart from the few that had a search for lower states, and then tried 18 of the others again with spin. The lowest in this cell needn't be the real surface's form, nor one that it can reach.", "known_errors": "This kind's check against measurements passed for structures, and missed for energies and levels. In r²SCAN+rVV10, 25 bond lengths of adatoms on metals, Si and Ge were off by a mean 1.3% (0.03 Å), and the commonest site was right in all 30 layers, though for I on Ni(100) the lowest structure was a rebuilt one, and not the measured overlayer. It overbound H, O, Cl and I on metals by a mean 12% of the bond to the free atom (0.41 eV in 14 cases, against a mark of 8%), and by 28% in the four with a halogen. On those 14, rev-vdW-DF2 erred by 12% and RPBE by 5%. They take the lowest calculated coverage, which can be below the measured one. In r²SCAN+rVV10, eight changes of a work function, ionisation energy or electron affinity were off by a mean 38% (0.51 eV, against a mark of 25%), and 11 of 12 measured signs were right. The largest error was 87% (2.6 eV), for O on diamond, where the search found a rebuilt layer that the real surface needn't have. Against nine measured enthalpies of reactions among main-group gases, the bare electronic energies were off by a mean 2% (0.16 eV) in r²SCAN+rVV10, 8% in RPBE, 5% in rev-vdW-DF2 and 2% in HSE06. Against four of tungsten's fluorides, which also lack spin–orbit coupling, r²SCAN+rVV10 overbound by a mean 7% (0.9 eV). Removal energies haven't been checked against measurements, and aren't etch rates. They can jump by several eV between coverages, with how well the hole heals. Of about 1,600 whose remaining atoms another calculation also reached, a fifth were over 10% lower with the rest in its lowest known form. RPBE's removal energies can be far below the others'. In one test each on Si, TiN and HfO₂, relaxing the slabs in RPBE at its own volume raised them by 1, 5 and 19% (up to 0.65 eV), which closed under a fifth of that difference. A second search, twice as hard and from another seed, ended over 0.05 eV a cell above or below the first in 3 of 78 plain overlayers, and in 33 of 76 rebuilt layers. Those 33 differed by a median 3% of the mean reaction energy (0.04 eV), and four by over 10%. On the same structures and one k-point, VASP differed from our DFT code by a mean 0.7% in both 173 reaction energies (0.01 eV) and 100 removal energies (0.03 eV). Lower structures can still have been missed. A rebuilt layer's shift of levels depends on the structure that its search ended in, which all the methods share. In 76 such layers a second search moved it by a mean 22% (0.24 eV) in r²SCAN+rVV10, and by up to 2 eV, with a change of sign. It moved 78 plain overlayers' shifts by a mean 4%, and seven of those by 0.05 to 0.5 eV.", "lowest_structure_in_r²SCAN+rVV10": "Back bonds broken in the cell: 12. Added atoms that lie beneath a neighbour: 0. Atoms other than H, N, O, S and halogens that lie over 1.2 Å from the starting places that they best match: 2 Cu (up to 4.2 Å). New bonds among the surface's own atoms: 8 Cu–Cu.", "reaction_energies_eV (negative is downhill)": [{"reaction": "1/2 N₂(g) → N(surface)", "mean_from_the_starting_surface": {"r²SCAN+rVV10": 0.39, "RPBE": 1.0, "rev-vdW-DF2": 0.59}, "methods_on_its_sign": "they agree", "mean_from_2_to_4_in_the_cell": {"r²SCAN+rVV10": 0.19, "RPBE": 0.67, "rev-vdW-DF2": 0.36}}, {"reaction": "N(g) → N(surface)", "mean_from_the_starting_surface": {"r²SCAN+rVV10": -4.4, "RPBE": -4.06, "rev-vdW-DF2": -4.57}, "methods_on_its_sign": "they agree"}, {"reaction": "NH₃(g) → N(surface) + 3/2 H₂(g)", "mean_from_the_starting_surface": {"r²SCAN+rVV10": 1.39, "RPBE": 1.8, "rev-vdW-DF2": 1.43}, "methods_on_its_sign": "they agree"}], "taking_off_an_atom": {"about": "The energy to take one atom of the surface into the gas, alone or with ligands from within 5 Å. PET-MAD-S ranked up to 12 unlike atoms that have enough within that reach, mostly with only their own and the nearest others, and DFT relaxed what the easiest of those left behind. That had no further search, so each value is an upper bound on its reaction's energy in this cell. A lone atom was taken from a modified site. Bonds and moves are net changes, since a like atom can drop into the hole. Only these products were tried.", "from_this_surface": [{"leaves_as": "Cu(g)", "its_unpaired_electrons_in_r²SCAN+rVV10": 1, "energy_eV": {"r²SCAN+rVV10": 4.89, "RPBE": 3.52, "rev-vdW-DF2": 4.2}, "methods_on_the_sign": "they agree", "bonds_cut": {"Cu–Cu": 8, "Cu–N": 1}, "atoms_tried": 6, "largest_move_of_the_rest_Å": 0.56}], "from_the_starting_surface": [{"leaves_as": "Cu(g)", "its_unpaired_electrons_in_r²SCAN+rVV10": 1, "energy_eV": {"r²SCAN+rVV10": 4.51, "RPBE": 3.31, "rev-vdW-DF2": 3.91}, "methods_on_the_sign": "they agree", "bonds_cut": {"Cu–Cu": 7}, "atoms_tried": 3, "largest_move_of_the_rest_Å": 0.06}]}, "the_modified_layer": {"about": "All in r²SCAN+rVV10, as means over each group. For the surface's own atoms, two numbers are the values before and after the modification. Bonds are judged by distance. A back bond joins two of the starting surface's atoms, other than H and terminal groups, and counts as broken once it's 25% longer or another atom has gone into it. ICOHP (more negative for a stronger covalent bond, and not a bond energy) and the bond order ICOBI come from our DFT code's own, still provisional projection, and compare only between bonds of the same elements. Bader's charges are left out where their basins are in doubt. Löwdin's depend on the projection, and show only trends.", "added_atoms": [{"atoms": "4 N, bonded to 4 Cu", "height_over_those_Å": 0.69, "Bader_charge_e": -1.16, "Löwdin_charge_e": -1.21, "N–Cu": {"length_Å": 1.844, "range_Å": [1.78, 1.94], "ICOHP_eV": -3.3, "ICOBI": 0.42}}], "lowest_and_highest_added_atom_over_the_starting_top_Å": [0.24, 1.4], "mean_distance_to_the_nearest_like_added_atom_Å": {"N": 3.56}, "the_surface's_atoms": [{"atoms": "8 Cu, bonded to 1 N of the added atoms", "rise_Å": 0.02, "Bader_charge_e": [-0.01, 0.25], "change_of_Löwdin_charge_e": 0.24, "back_bonds_an_atom": {"before": 9.0, "kept": 8.5, "broken": 0.5, "new": {"Cu": 0.8}}, "kept_back_bonds": {"to": "Cu", "length_Å": [2.498, 2.547], "ICOHP_eV": [-0.87, -0.73], "ICOBI": [0.123, 0.101]}}, {"atoms": "4 Cu, bonded to 2 N of the added atoms", "rise_Å": 0.8, "Bader_charge_e": [0.0, 0.64], "change_of_Löwdin_charge_e": 0.6, "back_bonds_an_atom": {"before": 7.0, "kept": 3.5, "broken": 3.5, "new": {"Cu": 2.0}}, "kept_back_bonds": {"to": "Cu", "length_Å": [2.474, 2.597], "ICOHP_eV": [-0.93, -0.44], "ICOBI": [0.142, 0.069]}}], "broken_back_bonds_in_the_cell": 12}, "levels_eV": {"work_function_before_and_after": {"r²SCAN+rVV10": [4.54, 5.19], "RPBE": [4.3, 4.89], "rev-vdW-DF2": [4.73, 5.33]}, "its_change": {"r²SCAN+rVV10": 0.65, "RPBE": 0.59, "rev-vdW-DF2": 0.6}}, "other_structures": {"others_that_r²SCAN+rVV10_relaxed_to_within_0.01_to_0.2_eV_a_cell": 0, "some_with_other_sites_or_bonds (which needn't be the next lowest)": [{"r²SCAN+rVV10_energy_above_this_one_eV_a_cell": 0.97, "added_atoms": "4 N bonded to 4 Cu. Broken bonds of the surface's own: 0."}]}, "structure": {"about": "Relaxed in r²SCAN+rVV10, in Cartesian Å, and without its 32 deepest atoms.", "cell": [[10.07, 0.0, 0.0], [0.0, 7.121, 0.0], [0.0, 0.0, 28.0]], "added": ["N 1.50 3.56 12.12", "N 1.50 7.12 12.12", "N 7.48 1.78 10.97", "N 7.48 5.34 10.97"], "others": ["Cu 1.53 1.78 12.10", "Cu 1.53 5.34 12.10", "Cu 7.61 3.56 10.96", "Cu 7.61 7.12 10.96", "Cu 0.07 7.12 10.86", "Cu 0.07 3.56 10.86", "Cu 2.73 7.12 10.68", "Cu 2.73 3.56 10.68", "Cu 8.87 5.34 9.61", "Cu 8.87 1.78 9.61", "Cu 6.23 5.34 9.57", "Cu 6.23 1.78 9.57", "Cu 1.30 5.34 9.52", "Cu 1.30 1.78 9.52", "Cu 3.81 5.34 9.44", "Cu 3.81 1.78 9.44", "Cu 5.02 7.12 8.30", "Cu 5.02 3.56 8.30", "Cu 7.55 7.12 8.30", "Cu 7.55 3.56 8.30", "Cu 0.01 3.56 8.30", "Cu 0.01 7.12 8.30", "Cu 2.53 3.56 8.24", "Cu 2.53 7.12 8.24", "Cu 8.82 1.78 7.06", "Cu 8.82 5.34 7.06", "Cu 6.29 1.78 7.05", "Cu 6.29 5.34 7.05", "Cu 1.25 1.78 7.02", "Cu 1.25 5.34 7.02", "Cu 3.78 1.78 6.99", "Cu 3.78 5.34 6.99"]}, "run_times": ["r²SCAN+rVV10 relaxation of the starting surface in our DFT code, with other functionals' single points (64 atoms): 1,625 s on 16 vCPUs (AMD EPYC).", "r²SCAN+rVV10 relaxations of a gas in our DFT code, with other functionals' single points, 5 runs (1 to 4 atoms): 29 to 352 s each on 8 vCPUs (AMD EPYC, Intel Xeon).", "relaxations with the treatment undone, on the learned potential PET-MAD-S (1.6): 36 s on 32 vCPUs (AMD EPYC 9755).", "r²SCAN+rVV10 relaxations of the surfaces that products leave behind, in our DFT code, with other functionals' single points, 2 runs (63 to 67 atoms): 877 to 2,170 s each on 32 vCPUs (AMD EPYC, AMD EPYC 9755).", "basin hopping on the learned potentials PET-MAD-XS and PET-MAD-S (1.6), 2 runs (68 atoms): 494 to 598 s each on 16 vCPUs (AMD EPYC, Intel Xeon).", "random changes to structures, with no calculation: 9 s on 4 vCPUs (Intel Xeon).", "relaxations with a learned potential, and not DFT, 3 runs (68 atoms): 1 to 20 s each on one shared H100.", "r²SCAN+rVV10 relaxations of a coverage's candidates in our DFT code, with other functionals' single points, 2 runs (68 atoms): 2,590 to 4,554 s each on 32 vCPUs (Intel Xeon)."]}